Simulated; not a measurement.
{"formula": "Rh3Ir3Pt", "space_group": "R-3", "property": "relaxed structure and formation energy", "method": {"name": "r²SCAN", "program": "dft", "known_error": "On alloys and other crystals with few anions or none in our tests, it missed measured formation enthalpies by 0.05 eV per atom and volumes by 1.5% on average. Its competing phases and elements may have used any of our builds. Put on one zero, their energies agreed within 0.13 meV per atom in nine of ten, but about one magnetic run in fifty ended in another state."}, "notes": ["A learned potential took the relaxation's first steps, and DFT finished it. No distortion of lower symmetry was looked for, except any that an order of spins or orbitals brings, so the crystal may be unstable against one.", "The values with spin–orbit coupling rest on a further run, with no atom moved. All the others leave it out.", "The hull is built from a list of measured and predicted phases of these elements, in the same method. Most of those were relaxed by a learned potential and then loosely by DFT, which in a few left the potential's cell as it was.", "In our tests the cohesive energies of 22 transition metals missed by 0.4 eV per atom on average, and a compound carries its elements' errors in proportion.", "The states at the Fermi level are averaged over about 0.1 eV.", "The formation energy is relative to fcc Rh, fcc Ir and fcc Pt.", "Our list of phases has no other structure of this formula, so none was compared."], "values": {"formation_energy_eV_per_atom": -0.005, "energy_above_hull_meV_per_atom": 36, "cohesive_energy_eV_per_atom": 6.2, "band_gap_eV": 0.0, "states_at_fermi_level_per_eV_per_atom": 1.08, "unenhanced_sommerfeld_coefficient_mJ_per_K2_per_mol_of_atoms": 2.54, "density_g_per_cm3": 18.12, "volume_Å3_per_atom": 14.14, "magnetic_order": "none", "formation_energy_with_spin_orbit_eV_per_atom": -0.013, "band_gap_with_spin_orbit_eV": 0.0, "states_at_fermi_level_with_spin_orbit_per_eV_per_atom": 1.08, "dimensions_of_bonding": 3, "is_polar": false, "nearest_neighbours_Å": {"Ir–Ir": 2.68, "Rh–Ir": 2.69, "Ir–Pt": 2.72}, "neighbours": {"Rh": "5 Ir at 2.69 to 2.75 Å, 5 Rh (2 at 2.70, 2 at 2.71 and 1 at 2.75 Å) and 2 Pt at 2.73 Å [cuboctahedron]", "Ir": "5 Ir (2 at 2.68, 2 at 2.70 and 1 at 2.74 Å), 5 Rh at 2.69 to 2.75 Å and 2 Pt at 2.72 Å [cuboctahedron]", "Pt": "6 Ir at 2.72 Å and 6 Rh at 2.73 Å [cuboctahedron]"}, "lowest_mixture_of_other_formulas": [{"formula": "Rh2IrPt", "space_group": "P4/mmm", "share_of_atoms": 0.571, "formation_energy_eV_per_atom": -0.05, "structure_is_from": "our own calculations"}, {"formula": "RhIr2", "space_group": "Immm", "share_of_atoms": 0.429, "formation_energy_eV_per_atom": -0.027, "structure_is_from": "Alexandria"}], "energy_above_that_mixture_meV_per_atom": 36}, "structure": {"cell": {"a": 7.179, "c": 13.307}, "sites": [["Rh", "18f", 0.0439, 0.2368, 0.4174], ["Ir", "18f", 0.0487, 0.2371, 0.918], ["Pt", "6c", 0, 0, 0.2492]], "relaxed_in": "r²SCAN", "before_relaxation": {"source": "a calculated one from the Alexandria database", "space_group": "R-3", "cell": {"a": 7.245, "c": 13.424}, "sites": [["Rh", "18f", 0.0441, 0.2374, 0.4173], ["Ir", "18f", 0.0487, 0.2366, 0.9179], ["Pt", "6c", 0, 0, 0.2491]]}}, "notes_on_the_results": {"notes": ["No lower state came from starting with parallel or opposed spins."]}, "run_times": {"relaxation_and_ground_state": ["The learned potential PET-MAD, first guess at the structure, which DFT may not use (14 atoms): 13 s on 4 vCPUs (AMD EPYC).", "r²SCAN single point, 2 runs (14 atoms): 10 s (50 k-points, spin-polarised) and 18 s (162 k-points, light settings) on 4 vCPUs (Intel Xeon).", "r²SCAN single point, 15 runs: from 6 s to 28 s (both of those: 14 atoms, 162 k-points, spin-polarised, light settings) on 16 vCPUs, summing to 3.3 min.", "r²SCAN relaxation (14 atoms, 6×6×6 k-mesh, 5 steps): 12 s on 16 vCPUs (Intel Xeon).", "r²SCAN single point with band energies (14 atoms, 7×7×7 k-mesh, bands at 246 k-points): 17 s on 16 vCPUs (AMD EPYC).", "r²SCAN single point with density of states (14 atoms, 108 k-points, 864-point k-mesh for the density of states): 21 s on 16 vCPUs (Intel Xeon).", "r²SCAN+SOC single point with density of states (14 atoms, 108 k-points, 864-point k-mesh for the density of states): 51 s on 16 vCPUs (Intel Xeon).", "Together these used 82 vCPU-minutes."]}}